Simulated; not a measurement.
{"formula": "C4H8Cl3MnN", "space_group": "Cmc2_1", "property": "Bader charges", "method": {"name": "r²SCAN+rVV10, with Bader's analysis of the density", "program": "our DFT code", "known_error": "In our tests on over 100 crystals, our DFT code's and VASP's mean charges of an element differed by 0.01 e in the median, and by about 0.3 e at most, in perchlorates, where our DFT code's match a calculation with all the electrons."}, "notes": ["Sites are numbered by element in the order of the structure's list, and are given only where an element's atoms differ by 0.05 e or more.", "A Bader charge is not an oxidation state: in a salt it's usually smaller, and in an alloy it also counts how the atoms share the space.", "Our own script averages the atoms' charges, and gives any maximum of the density on a bond between two like atoms of a non-metal or metalloid to those atoms.", "The remaining notes are on the crystal's structure and ground state.", "Without a U, the gap in r²SCAN+rVV10 of a compound with moments on an open d shell can be several times too narrow.", "r²SCAN+rVV10 can choose the wrong magnetic order, or give one to a crystal that really has none."], "structure": {"cell": {"a": 7.175, "b": 17.257, "c": 6.404}, "sites": [["N", "4a", 0, 0.1222, -0.0084], ["H", "4a", 0, 0.2449, 0.4052], ["H", "4a", 0, 0.3175, 0.0511], ["H", "8b", 0.1232, 0.1039, 0.2892], ["H", "8b", 0.1139, 0.0912, 0.9432], ["H", "8b", 0.1237, 0.2065, 0.7907], ["Mn", "4a", 0, 0.4981, 0.8763], ["C", "4a", 0, 0.1321, 0.2258], ["C", "4a", 0, 0.2015, 0.8894], ["C", "4a", 0, 0.2178, 0.2527], ["C", "4a", 0, 0.2553, 0.0715], ["Cl", "4a", 0, 0.3841, 0.6212], ["Cl", "8b", 0.2398, 0.4479, 0.1317]], "relaxed_in": "r²SCAN+rVV10", "starting_structure": "a measured one from the Crystallography Open Database"}, "values": {"mean_charges_e": {"N": -1.06, "H": 0.19, "Mn": 1.41, "C": 0.09, "Cl": -0.75}, "charges_of_unlike_sites_e": {"H1": 0.1, "H2": 0.12, "H3": 0.1, "H4": 0.47, "H5": 0.08, "C1": 0.25, "C2": 0.25, "C3": -0.07, "C4": -0.06}, "mean_basin_volumes_Å3": {"N": 10.8, "H": 5.3, "Mn": 11.1, "C": 10.9, "Cl": 30.1}}, "ground_state": {"method": "r²SCAN+rVV10", "program": "our DFT code", "energy_above_hull_meV_per_atom": 133, "magnetic_order": "antiferromagnetic"}, "run_times": {"this_property": ["Our DFT code, r²SCAN+rVV10 single point with Bader charges (34 atoms, 120 k-points, spin-polarised): 67 s on 16 vCPUs (AMD EPYC)."]}}